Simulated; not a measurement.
{"formula": "CoFe2F8", "space_group": "I-42m", "property": "Bader charges", "method": {"name": "r²SCAN+U (U = 2.3 eV on Co and 2.5 eV on Fe), with Bader's analysis of the density", "program": "our DFT code", "known_error": "In our tests on over 100 crystals, our DFT code's and VASP's mean charges of an element differed by 0.01 e in the median, and by about 0.3 e at most, in perchlorates, where our DFT code's match a calculation with all the electrons."}, "notes": ["A Bader charge is not an oxidation state: in a salt it's usually smaller, and in an alloy it also counts how the atoms share the space.", "Our own script averages the atoms' charges, and gives any maximum of the density on a bond between two like atoms of a non-metal or metalloid to those atoms.", "The remaining notes are on the crystal's structure and ground state.", "In our tests on five chlorides and bromides, the gap in r²SCAN with a U was up to 1.5 eV too narrow. We have tested no fluoride, whose gap may be several eV too narrow.", "r²SCAN+U can choose the wrong magnetic order, or give one to a crystal that really has none."], "structure": {"cell": {"a": 4.654, "c": 11.255}, "sites": [["Co", "2a", 0, 0, 0], ["Fe", "4e", 0, 0, 0.3227], ["F", "8i", 0.2052, 0.2052, 0.1904], ["F", "8i", 0.223, 0.223, 0.4289]], "relaxed_in": "r²SCAN+U (U = 2.3 eV on Co and 2.5 eV on Fe)", "starting_structure": "a calculated one from the Open Quantum Materials Database"}, "values": {"mean_charges_e": {"Co": 1.61, "Fe": 2.16, "F": -0.74}, "mean_basin_volumes_Å3": {"Co": 9.5, "Fe": 7.2, "F": 12.2}}, "ground_state": {"method": "r²SCAN+U", "program": "our DFT code", "energy_above_hull_meV_per_atom": 68, "magnetic_order": "antiferromagnetic"}, "notes_on_the_results": {"notes": ["The remaining notes are on the crystal's structure and ground state.", "The crystal's relaxation began in space group I-4 with 11 atoms in the primitive cell, and ended within 0.03 Å of the higher symmetry of space group I-42m."]}, "run_times": {"this_property": ["Our DFT code, r²SCAN+U single point with Bader charges (22 atoms, 192 k-points, spin-polarised): 29 s on 16 vCPUs (AMD EPYC)."]}}